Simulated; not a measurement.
{"formula": "InAl2As3", "space_group": "Cc", "property": "Seebeck coefficient against doping and temperature", "of": {"carriers": "holes"}, "method": {"name": "Boltzmann equation at a constant relaxation time, on HSE06's bands with spin–orbit coupling, as our own script fitted them to its levels and r²SCAN's", "program": "The DFT code and BoltzTraP2 26.3.1"}, "notes": ["BoltzTraP2 interpolated the bands from 551 k-points that symmetry leaves distinct, and misses further points near the edges by about 1 meV.", "Each mass is that of one parabolic band with as many holes and the same conductivity or Seebeck coefficient.", "The values without an axis are for grains of all orientations side by side. In so low a symmetry the axes are the conductivity's principal ones, which are found anew at each doping and temperature.", "While one sign of carrier conducts, the coefficient depends on how the relaxation time changes with energy, and not on its length. The second set of values has scattering in proportion to the density of states, which in doped crystals missed measurements by more, nearly always falling short, and sometimes had the wrong sign.", "Doping only moves the Fermi level in the static crystal's bands, which is crude at 10²¹ per cm³. Phonon drag and polarons are left out, and whether the crystal can be so doped or so heated isn't calculated.", "The remaining notes are on the crystal's structure and ground state.", "The gap in r²SCAN+rVV10 is typically 20 to 30% too narrow, by our tests."], "caution": "Some of these results are doubtful; see the notes after them.", "values": {"net_doping_per_cm3": [1e+18, 1e+19, 1e+20, 1e+21], "seebeck_coefficient_microvolt_per_K": {"300 K": [483, 289, 120, 46], "600 K": [591, 394, 211, 87], "900 K": [661, 463, 273, 119]}, "seebeck_coefficient_with_scattering_by_density_of_states_microvolt_per_K": {"300 K": [411, 225, 68, 20], "600 K": [513, 317, 137, 42], "900 K": [576, 378, 191, 63]}, "seebeck_coefficient_by_axis_microvolt_per_K": {"best conducting": {"300 K": [480, 286, 119, 47], "600 K": [589, 392, 210, 86], "900 K": [659, 462, 272, 117]}, "second": {"300 K": [484, 289, 120, 47], "600 K": [592, 395, 212, 89], "900 K": [663, 465, 275, 123]}, "third": {"300 K": [488, 292, 121, 46], "600 K": [592, 395, 211, 86], "900 K": [661, 463, 273, 118]}}, "conductivity_over_relaxation_time_1e18_per_ohm_m_s": {"300 K": [0.053, 0.53, 5.0, 42], "600 K": [0.049, 0.49, 4.7, 41], "900 K": [0.045, 0.45, 4.4, 40]}, "conductivity_over_relaxation_time_by_axis_1e18_per_ohm_m_s": {"best conducting": {"300 K": [0.059, 0.59, 5.5, 46], "600 K": [0.054, 0.54, 5.2, 45], "900 K": [0.05, 0.5, 4.9, 43]}, "second": {"300 K": [0.051, 0.51, 4.9, 41], "600 K": [0.048, 0.48, 4.6, 41], "900 K": [0.045, 0.45, 4.4, 40]}, "third": {"300 K": [0.047, 0.47, 4.6, 39], "600 K": [0.045, 0.44, 4.3, 38], "900 K": [0.042, 0.42, 4.1, 37]}}, "fermi_level_below_the_valence_band_top_eV": {"300 K": [-0.07, -0.01, 0.08, 0.3], "600 K": [-0.21, -0.09, 0.05, 0.29], "900 K": [-0.38, -0.2, -0.01, 0.27]}, "conductivity_mass_in_electron_masses": {"300 K": [0.54, 0.54, 0.56, 0.67], "600 K": [0.58, 0.58, 0.6, 0.68], "900 K": [0.62, 0.62, 0.63, 0.7]}, "seebeck_mass_in_electron_masses": {"300 K": [0.93, 0.93, 0.97, 1.6], "600 K": [1.1, 1.1, 1.1, 1.5], "900 K": [1.2, 1.2, 1.3, 1.5]}, "highest_power_factor_over_relaxation_time_1e10_W_per_m_K2_s": {"300 K": 9.0, "600 K": 31, "900 K": 57}, "doping_at_that_power_factor_per_cm3": {"300 K": 1e+21, "600 K": 9e+20, "900 K": 9e+20}, "seebeck_coefficient_at_that_power_factor_microvolt_per_K": {"300 K": 46, "600 K": 90, "900 K": 123}, "with_a_coefficient_of_at_least_100_microvolt_per_K": {"highest_power_factor_over_relaxation_time_1e10_W_per_m_K2_s": {"300 K": 7.4, "600 K": 31}, "doping_at_that_power_factor_per_cm3": {"300 K": 1e+20, "600 K": 7e+20}, "seebeck_coefficient_at_that_power_factor_microvolt_per_K": {"300 K": 101, "600 K": 100}}, "gap_of_these_bands_eV": 1.95}, "structure": {"cell": {"a": 7.094, "b": 12.304, "c": 7.09, "beta": 109.35}, "sites": [["In", "4a", 0, 0.0862, 0], ["Al", "4a", 0.0007, 0.2534, 0.5007], ["Al", "4a", 0.0006, 0.4172, 1], ["As", "4a", 0.1075, 0.4178, 0.3675], ["As", "4a", 0.1329, 0.2605, 0.8693], ["As", "4a", 0.1367, 0.0926, 0.3901]], "relaxed_in": "r²SCAN+rVV10", "starting_structure": "a calculated one from the Alexandria database"}, "ground_state": {"method": "r²SCAN+rVV10", "program": "dft", "energy_above_hull_meV_per_atom": 3, "magnetic_order": "none"}, "notes_on_the_results": {"notes": ["The bands are r²SCAN's, corrected by a fit to HSE06's own levels at 38 k-points. Near the edges the fit misses a point that is left out of it by about 7 meV, on average.", "The bands have a gap of 1.95 eV, against a gap of 1.67 eV in r²SCAN with spin–orbit coupling.", "Within 0.3 eV of their top, the valence bands have maxima at Γ (one valley, shared by 2 bands).", "The highest power factor is sought among the dopings of 10¹⁷ to 10²¹ per cm³ that give the coefficient the carriers' own sign, and leave the Fermi level within 0.5 eV of the gap. At 300 K it is still rising at one of those limits. At 300 and 600 K its coefficient is under 100 μV/K in size, so the carriers' own conduction of heat would leave a poor thermoelectric."], "on_the_method": {"known_error": "In our only tests with gaps over 1 eV in r²SCAN, on three oxides and TiCoSb, whose gaps reach 2.2 eV, it fell short of all 14 measured coefficients, typically by a third."}}, "run_times": {"this_property": ["r²SCAN single point, 2 runs (12 atoms): 22 s (36 k-points) and 24 s (135 k-points) on 4 vCPUs.", "r²SCAN single point with band energies, 2 runs (12 atoms, 36 k-points): 27 s (bands at 21 k-points) and 30 s (bands at 64 k-points) on 4 vCPUs (Intel Xeon).", "r²SCAN+SOC single point with band energies, 10 runs (12 atoms, 36 k-points): from 20 s (bands at 8 k-points) to 74 s (bands at 107 k-points) on 16 vCPUs (AMD EPYC), summing to 8.2 min.", "Gaussian-process model of a hybrid's correction to the bands, 3 runs: 4 to 6 s each on 4 vCPUs (Intel Xeon), summing to 14 s.", "HSE06+SOC single point with band energies, 2 runs (12 atoms, 18 k-points, light settings): 5.0 min (bands at 12 k-points) and 7.5 min (bands at 18 k-points) on 16 vCPUs (AMD EPYC).", "BoltzTraP2, band interpolation and Boltzmann transport (12 atoms, 20 bands, 551 irreducible k-points): 26 s on 4 vCPUs (Intel Xeon).", "BoltzTraP2, band interpolation and search for valleys (12 atoms, 20 bands, 551 irreducible k-points): 20 s on 4 vCPUs (Intel Xeon).", "Together these used 5.7 vCPU-hours."]}}